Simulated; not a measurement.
{"formula": "Pd3Au3In", "space_group": "R-3m", "property": "electric field gradients and quadrupole couplings", "method": {"name": "r²SCAN", "program": "our DFT code", "known_error": "These runs use's own PAW data, which differ from the ground state's."}, "notes": ["The gradients are for atoms at rest. Vzz is the tensor's principal value of largest size. A coupling is the size of eQVzz/h, for the isotope's tabulated quadrupole moment Q (Stone, IAEA, INDC(NDS)-0833, 2021).", "Spin–orbit coupling is left out, which can move the gradients at and beside Au and In. In our tests it moved some heavy elements' by next to nothing, and Bi's in Bi₂Se₃ by over half."], "caution": "Some of these results are doubtful; see the notes after them.", "values": {"sites": {"Pd": {"Vzz_1e21_V_per_m2": 5.95, "asymmetry": 0.17, "isotope": "105Pd", "quadrupole_coupling_size_MHz": 95.0, "highest_NQR_line_MHz": 28.3}, "Au": {"Vzz_1e21_V_per_m2": 17.4, "asymmetry": 0.13, "Vzz_axis": "at 68° to its shortest bond (to Pd)", "isotope": "197Au", "quadrupole_coupling_size_MHz": 231, "highest_NQR_line_MHz": 116}, "In": {"Vzz_1e21_V_per_m2": 17.7, "asymmetry": 0.0, "isotope": "115In", "quadrupole_coupling_size_MHz": 331, "highest_NQR_line_MHz": 55.2}}}, "structure": {"cell": {"a": 8.956, "c": 5.497}, "sites": [["Pd", "9d", 0.5, 0, 0.5], ["Au", "9e", 0.5, 0, 0], ["In", "3a", 0, 0, 0]], "relaxed_in": "r²SCAN", "starting_structure": "a calculated one from the Alexandria database"}, "ground_state": {"method": "r²SCAN", "program": "our DFT code", "energy_above_hull_meV_per_atom": 95, "magnetic_order": "none"}, "notes_on_the_results": {"notes": ["Among the atoms of Au, Vzz lies along 3 different directions.", "By Löwdin's projections in our DFT code, Au's d orbitals hold 9.75 electrons, and dxy + dx²−y² − (dxz + dyz)/2 − dz² is −0.05, with z along the axis of Vzz. These counts move charge from anions to cations, so they compare only between sites with like neighbours, and to about 0.03 electron. A positive imbalance makes Vzz more positive, but uneven p orbitals, which aren't counted, often outweigh it.", "The gradient at Pd is what is left of large parts that cancel. In our repeats of gradients over 0.3 × 10²¹ V/m² that passed our other checks, our DFT code's and VASP's sizes differed by over a quarter at 3 of 36 sites of Pd.", "The gradient at Au is less sure than the known error says. Those of linear gold(I) were 11 to 38% too small, and those of square-planar gold(III) up to 1.9 mm/s off, most of all where the measured one is near zero.", "At Pd and In, a coarser mesh of k-points may change the gradient by up to a quarter, or by 0.04 × 10²¹ V/m² where it is small."]}, "run_times": {"this_property": ["Our DFT code, r²SCAN single point with electric field gradients (7 atoms, 15×15×15 k-mesh): 42 s on 4 vCPUs (Intel Xeon).", "Our DFT code, r²SCAN single point with electric field gradients on a coarser k-mesh as a check (7 atoms, 1,372 k-points): 55 s on 4 vCPUs (Intel Xeon).", "Our DFT code, r²SCAN single point (7 atoms, 9×9×9 k-mesh): 28 s on 4 vCPUs (Intel Xeon).", "Together these used 8.3 vCPU-minutes."]}}